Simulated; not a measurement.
{"formula": "Rb3Ac3PaSe8", "space_group": "R-3m", "property": "band gap", "method": {"name": "HSE06, without phonons or spin–orbit coupling", "program": "dft", "known_error": "We have no test on such magnets, and in our tests on four magnetic dioxides of actinides HSE06 missed the measured gap by 0.3 eV on average."}, "notes": ["Spin–orbit coupling, which is left out, splits a partly filled f shell, and may change this gap markedly.", "The remaining notes are on the crystal's structure and ground state.", "Few compounds of Pa have been made, so a missing competing phase is likelier than usual.", "A partly filled 5f shell has several states in r²SCAN, and a calculation can end in one that is up to 0.1 eV per atom above the lowest, with another gap and another ranking of the magnetic orders.", "r²SCAN puts the filled 5f levels of protactinium too high and the empty ones too low, so the real gap may be much wider than r²SCAN's.", "r²SCAN+rVV10 can choose the wrong magnetic order, or give one to a crystal that really has none."], "caution": "The crystal's structure or ground state is in some doubt; see the notes after the results.", "structure": {"cell": {"a": 9.003, "c": 23.927}, "sites": [["Rb", "9d", 0.5, 0, 0.5], ["Ac", "9e", 0.5, 0, 0], ["Pa", "3a", 0, 0, 0], ["Se", "6c", 0, 0, 0.2628], ["Se", "18h", 0.1556, 0.8444, 0.0662]], "relaxed_in": "r²SCAN+rVV10", "starting_structure": "a calculated one from the Alexandria database"}, "values": {"band_gap_eV": 2.22, "gap_type": "direct", "valence_top_at": "Γ", "conduction_bottom_at": "Γ", "least_direct_gap_eV": 2.22, "band_gap_with_spin_orbit_eV": null}, "ground_state": {"method": "r²SCAN+rVV10", "program": "dft", "energy_above_hull_meV_per_atom": 37, "band_gap_eV": 0.89, "band_gap_with_spin_orbit_eV": 0.73, "magnetic_order": "ferromagnetic", "kind_of_order_is_decided_in_this_method": false}, "notes_on_the_results": {"notes": ["Both edges belong to the majority spin.", "HSE06 with spin–orbit coupling isn't set up here for magnets. The change that the coupling makes in r²SCAN+rVV10 would leave a gap of 2.06 eV, but what it does to this partly filled shell there needn't hold in HSE06.", "The remaining notes are on the crystal's structure and ground state.", "The ground state's moments on protactinium are the spins alone, without the orbital moments that spin–orbit coupling brings. The real moments on protactinium, and their order, may be quite different, or they may vanish.", "The magnetic order is undecided, since the lowest states are too close to rank with confidence. The spins lie 9.0 Å or more apart and hardly couple, so they would be paramagnetic at all but the lowest temperatures."]}, "run_times": {"this_property": ["HSE06 single point with band energies, 2 runs (15 atoms, 2×2×2 k-mesh, bands at 2 k-points, spin-polarised): 4.5 to 5.4 min each on 32 vCPUs (Intel Xeon).", "PBEsol+U single point, 2 runs (15 atoms, 9 k-points, spin-polarised): 42 to 45 s each on 4 vCPUs (Intel Xeon).", "PBEsol+U search for the lowest filling of the orbitals (15 atoms, 9 k-points, spin-polarised, light settings): 42 s on 4 vCPUs (Intel Xeon).", "Together these used 5.4 vCPU-hours."]}}